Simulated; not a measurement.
{"formula": "CeMgRuRh", "space_group": "Pmmm", "property": "optical response and colour of a metal", "method": {"name": "r²SCAN", "program": "dft", "known_error": "In our tests on 21 metals, its reflectance near 633 nm missed the measured one by 4 percentage points in the median, but by 19 to 28 in copper, TiN and AuAl₂, and in an earlier test by 38 in VN."}, "notes": ["The spectrum is that of independent particles, without local fields or spin–orbit coupling. The free electrons' damping isn't calculated, but taken as 0.1 eV. The transitions between bands are smeared by 0.1 eV, and their lifetimes, which would smooth peaks and dips, are left out.", "A reflectance is a flat surface's at normal incidence, and the colour is that of its mirror reflection in daylight. They and ε are means over polarisations. The film is free-standing and has that mean ε, and the sunlight is AM1.5G. The sphere is far smaller than the wavelength, and a value for a range is a mean over photon energy. The dip is the lowest clear local minimum from 390 to 750 nm, and its place is only rough.", "Correlation, which makes the electrons of a narrow f band heavier, is left out, so the real plasma energies are probably lower. r²SCAN misplaces the f levels of Ce, so the transitions from or to them are unreliable.", "The lowest plasmon is taken as the first energy at which ε₁ rises through zero with an ε₂ under 2, or under 5 if that zero is sharp. The strongest peak of energy loss can lie far higher. Over 8 eV ε₁ often grazes zero, so the plasmon can be many eV wide, and another zero could have counted. Its energy hasn't been tested against measurement.", "The remaining notes are on the crystal's structure and ground state.", "r²SCAN leaves the 4f electron of trivalent Ce at the Fermi level, which can make an insulator a metal. A partly filled 4f shell has several states in r²SCAN, and a calculation can end in one that is up to 0.1 eV per atom above the lowest."], "structure": {"cell": {"a": 3.5, "b": 4.319, "c": 4.599}, "sites": [["Ce", "1a", 0, 0, 0], ["Mg", "1g", 0, 0.5, 0.5], ["Ru", "1f", 0.5, 0.5, 0], ["Rh", "1d", 0.5, 0, 0.5]], "relaxed_in": "r²SCAN", "starting_structure": "a calculated one from the Alexandria database"}, "values": {"unscreened_plasma_energy_of_free_electrons_eV": 4.81, "least_unscreened_plasma_energy_over_polarisations_eV": 4.35, "polarisation_of_plasmon_and_onset": "along c", "lowest_plasmon_eV": 12.5, "interband_onset_eV": null, "reflectance_percent": {"450 nm": 52, "550 nm": 55, "633 nm": 55, "650 nm": 55}, "permittivity_at_633_nm": {"ε1": 4.9, "ε2": 25}, "dip_in_reflectance": {"wavelength_nm": 440, "reflectance_percent": 52}, "interband_ε2": {"0.5 eV": 17, "0.75 eV": 35, "1 eV": 38, "1.25 eV": 31, "1.5 eV": 25, "2 eV": 25, "3 eV": 23, "5 eV": 11}, "colour_CIELAB": {"L*": 79, "a*": 0, "b*": 1, "C*": 2}, "sunlight_absorbed_by_an_opaque_piece_percent": 42, "daylight_through_a_10_nm_film_percent": 18, "width_of_hyperbolic_range_eV": 0.0, "absorption_of_a_small_sphere_in_water_um2_per_um3": {"400 to 700 nm": 11, "700 to 1350 nm": 4.7}, "mean_interband_ε2_from_800_to_2500_nm": 31}, "ground_state": {"method": "r²SCAN", "program": "dft", "energy_above_hull_meV_per_atom": 35, "magnetic_order": "none"}, "notes_on_the_results": {"notes": ["The free electrons' plasma energy is 4.81 eV (4.4 along a, 5.0 along b and 5.0 along c). The plasmon is given for light polarised along c, where the crystal conducts best. That polarisation's ε₁ first rises through zero at 1.03 eV, but with an ε₂ of 26 that is too damped to count as a plasmon. The lowest zero that is sharp, or has little loss, is the plasmon at 12.50 eV.", "Up to 8 eV, the mean ε₂ of the transitions between bands has a local peak of 41 at 0.9 eV. For light polarised along c, the ε₂ of the transitions between bands is already over 1 at 0.3 eV, the lowest energy that is looked at, so no onset is given. A clear window, in which it stays under 1 just above the plasmon, is looked for only where the plasmon lies under 5 eV.", "At 633 nm, depending on the polarisation, it reflects 54% along a, 56% along b and 54% along c, a contrast of 2 points.", "The absorption of a small sphere of it in water has no strong, clear peak between 0.5 and 5 eV, but rises to 47 μm² per μm³ by 5 eV. The sphere's plasmon needs ε₁ near −3.5 and a small ε₂.", "From 0.57 eV to 1.48 eV, ε₁ is negative for one polarisation and positive for another, and that is the widest of several such stretches. But to count as hyperbolic it has to be larger in size than ε₂ in both, and no such range is 0.05 eV wide. Within that stretch it comes nearest at 0.67 eV, where ε is 17 + 45i along a, −8.6 + 34i along b and −11 + 28i along c."]}, "run_times": {"this_property": ["r²SCAN single point with independent-particle optics (4 atoms, 864 k-points, 432-point k-mesh for the optics, 72 bands, k·p interpolation between the k-points): 36 s on 4 vCPUs (AMD EPYC)."]}}